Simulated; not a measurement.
{"formula": "Sc2FeGeSi", "space_group": "C2/m", "property": "magnetic ground state among collinear orders", "method": {"name": "r²SCAN", "program": "dft", "known_error": "On metals of V to Ni other than oxides and halides in our tests, it told rightly whether a magnet has a net moment or is an antiferromagnet in 82 of 96, made strong magnets' net moments 14% too large on average, and gave moments to 13 of 22 that have no magnetic order. Its competing phases and elements may have used any of our builds. Put on one zero, their energies agreed within 0.13 meV per atom in nine of ten, but about one magnetic run in fifty ended in another state."}, "notes": ["The moments are spins alone, and a site's is that within a sphere whose radius is about 0.4 of its atom's shortest bond.", "A label such as Sc1 counts that element's sites, in the structure's order.", "r²SCAN puts the magnetic metals Cr, Fe and Co too low in energy beside many of their compounds, so one that has been made can seem unstable, most of all where that element is among its competing phases.", "Plain r²SCAN's moments in the antiferromagnetic metals that we tested were about right where the measured ones are large, but 1 to 2 μB too high where those are about 2 μB or less. Plain r²SCAN also gives moments, small or large, to many metals that have no magnetic order."], "caution": "Some of these results are doubtful; see the notes after them.", "structure": {"cell": {"a": 9.965, "b": 3.994, "c": 9.594, "beta": 118.18}, "sites": [["Sc", "4i", 0.0031, 0, 0.3319], ["Sc", "4i", 0.1855, 0, 0.1109], ["Fe", "4i", 0.272, 0, 0.629], ["Ge", "4i", 0.4818, 0, 0.1236], ["Si", "4i", 0.3561, 0, 0.4345]], "relaxed_in": "r²SCAN", "starting_structure": "a calculated one from the Open Quantum Materials Database"}, "values": {"magnetic_order": "antiferromagnetic", "kind_of_order_is_decided_in_this_method": true, "net_moment_μB_per_formula_unit": 0.0, "site_moments_μB": {"Sc1": [0.06, -0.06], "Sc2": [0.04, -0.04], "Fe": [1.99, -1.99]}, "list_of_orders": [{"order": "the ground state's order (spins opposed in half of the Fe–Fe pairs at 3.08 Å, none at 4.82 Å and all at 6.36 Å)", "energy_meV_per_magnetic_atom": -51}, {"order": "spins opposed in half of the Fe–Fe pairs at 3.08 Å, none at 4.82 Å and none at 6.36 Å", "energy_meV_per_magnetic_atom": -34}, {"order": "spins opposed in all of the Fe–Fe pairs at 3.08 Å, all at 4.82 Å and all at 6.36 Å", "energy_meV_per_magnetic_atom": -26}, {"order": "spins opposed in half of the Fe–Fe pairs at 3.08 Å, all at 4.82 Å and all at 6.36 Å", "energy_meV_per_magnetic_atom": -21}, {"order": "parallel spins", "energy_meV_per_magnetic_atom": 0}]}, "ground_state": {"method": "r²SCAN", "program": "dft", "energy_above_hull_meV_per_atom": 12}, "notes_on_the_results": {"notes": ["By their coarse meshes of k-points, the list's energies can be several meV off.", "Spins are opposed in half of the Fe–Fe pairs at 3.05 Å and in all at 3.99 Å. The spins form (110) layers 1.7 to 2.0 Å apart, two up and two down.", "This is the lowest state found from 18 collinear starts. The list's distances and energies, per Fe, are from rougher runs with fewer k-points, on the structure relaxed from parallel spins. With the two compared states relaxed and with the full k-points, this state lies 67 meV per Fe below parallel spins. The list leaves out further states, from −16.3 up.", "In its magnetic order, a distortion strains the crystal by up to 0.3% and shifts atoms by up to 0.02 Å, which is averaged out in the structure that is given."]}}